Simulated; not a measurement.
{"formula": "VMnP2", "space_group": "Pmc2_1", "property": "magnetic moments under pressure", "method": {"name": "r²SCAN, from cells of slightly less and more volume with the shape and atoms relaxed, at 0 K", "program": "dft", "known_error": "In our tests of r²SCAN on three strongly magnetic metals, the net moment's fall with pressure was within 12% of the measured one in two of them, but three times too small in YFe₂, and in 29 crystals whose d ln m/d ln V was 1 or more, another meta-GGA found no magnetic order in half, and typically differed by a factor of two in the rest."}, "notes": ["r²SCAN can give V, Cr or Mn moments that are too large, or that the real metal lacks, and may then make it far too soft. In one test, on ten metals in which a third or more of the atoms were of those elements and had at least 1 μB, three bulk moduli were 24 to 43% below the measured ones, and the rest within 18%.", "The remaining notes are on the crystal's structure and ground state.", "r²SCAN can give a metal moments that are too large, or that the real one lacks, and can choose the wrong order."], "caution": "Some of these results are doubtful; see the notes after them.", "structure": {"cell": {"a": 3.326, "b": 5.979, "c": 5.575}, "sites": [["V", "2a", 0, 0.0351, 0], ["Mn", "2b", 0.5, 0.4621, 0.0074], ["P", "2a", 0, 0.3332, 0.2884], ["P", "2b", 0.5, 0.1744, 0.7208]], "relaxed_in": "r²SCAN", "starting_structure": "a calculated one from the Materials Project"}, "values": {"log_moment_slope_with_log_volume": 2.12, "hydrostatic_bulk_modulus_GPa": 76.1}, "ground_state": {"method": "r²SCAN", "program": "dft", "energy_above_hull_meV_per_atom": 20, "magnetic_order": "antiferromagnetic", "kind_of_order_is_decided_in_this_method": false}, "notes_on_the_results": {"notes": ["With 2% less and more volume (steps of 0.02 in ln V), and the shape and atoms relaxed, in the same magnetic order, the pressure changes by +1.50 and −1.54 GPa, which is a bulk modulus of 76.1 GPa. Each 1% of volume changes a by 0.41%, b by 0.21% and c by 0.38%.", "The integral of the spin density's size, which is 1.18 μB per atom, changes by −4.51% when squeezed and by +3.98% when stretched, so d ln m/d ln V is 2.12.", "Its elastic constants give a hydrostatic bulk modulus of 71.8 GPa instead, so the modulus and any slopes are rough.", "The remaining notes are on the crystal's structure and ground state.", "The magnetic order is undecided, since the lowest states are too close to rank with confidence.", "In its magnetic order, a distortion shifts atoms by up to 0.02 Å, which is averaged out in the structure that is given."]}, "run_times": {"this_property": ["r²SCAN relaxation in a fixed cell, 7 runs (16 atoms, 400 k-points, spin-polarised): from 52 s (4 steps) to 2.6 min (5 steps) on 16 vCPUs, summing to 12 min."]}}